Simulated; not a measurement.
{"series": "Core levels of the products of the adsorption of the compounds MF6 on bare W(110)", "what_changes": "the central atom M", "about": "These values are gathered from the members' own records, and the series may have further members that aren't given here. A pair of members is compared in the methods that have both. The methods disagree on it if two put it in opposite orders, each by more than any stated margin, and it's otherwise too close to tell if one is within that margin. Signs are counted likewise. A percentage is null where the mean size is within the margin. Agreement between methods doesn't show that they're right.", "quantities": [{"quantity": "shift of the named atom's line from the free molecule's, in eV", "methods_and_checks": ["Plane-wave PAW DFT in VASP 6.6.1, as the difference of total energies with and without a core hole, corrected on a surface for the hole's periodic images. Each functional takes the same structure, which r²SCAN+rVV10 in our DFT code relaxed, mostly from a learned potential's proposal. Each element's binding energies are tied to one measured line, so the functionals' agreement on their size shows little, and it's their changes between members that test them. The runs have a frozen core, and on our test molecules r²SCAN's 2p shifts of Al, Si, P and S were on average 6 to 7% larger than all-electron PySCF's, by up to 0.6 eV, and some metals' were off by as large a share or more. A small shift whose initial- and final-state parts nearly cancel can be off by a larger one. A member with unlike atoms of an element gives the sort that its note names. Unless the quantity names an element, that atom can be of another element from one member to the next, as the one that binds comes first. Outside metals each face has its own zero, its vacuum level, so a change of binding energy between faces includes that of their potentials, and spectra wouldn't show it as it stands. Members can differ in their site and coverage, and their own records have the known errors."], "members": [{"member": "SF6", "note": "2p3/2 of S in FS, bonded to F, and to 3 W of the surface; counted from free SF6's S bonded to 6 F; its sort is unchecked against measurements", "r²SCAN": -12.46, "RPBE": -12.13, "PBEsol": -11.83}, {"member": "MoF6", "note": "3d5/2 of Mo in F4Mo, bonded to 4 F, and to W of the surface; counted from free MoF6's Mo bonded to 6 F; its sort is unchecked against measurements", "r²SCAN": -10.03, "RPBE": -9.47, "PBEsol": -9.18}], "agreement": {"margin": 0.1, "all methods": {"on_each_member's_sign": {"agree": 2, "disagree": 0}, "on_each_pair's_order": {"agree": 1, "disagree": 0}}, "RPBE against r²SCAN": {"on_each_member's_sign": {"agree": 2, "disagree": 0}, "on_each_pair's_order": {"agree": 1, "disagree": 0}, "mean_difference": 0.445, "mean_absolute_difference_as_percent_of_the_mean_size": 4.0, "mean_absolute_difference_in_changes_between_members_as_percent_of_their_mean_size": 9.5}, "PBEsol against r²SCAN": {"on_each_member's_sign": {"agree": 2, "disagree": 0}, "on_each_pair's_order": {"agree": 1, "disagree": 0}, "mean_difference": 0.74, "mean_absolute_difference_as_percent_of_the_mean_size": 6.6, "mean_absolute_difference_in_changes_between_members_as_percent_of_their_mean_size": 9.1}}}, {"quantity": "F 1s binding energy from the Fermi level, in eV", "methods_and_checks": ["Plane-wave PAW DFT in VASP 6.6.1, as the difference of total energies with and without a core hole, corrected on a surface for the hole's periodic images. Each functional takes the same structure, which r²SCAN+rVV10 in our DFT code relaxed, mostly from a learned potential's proposal. Each element's binding energies are tied to one measured line, so the functionals' agreement on their size shows little, and it's their changes between members that test them. The runs have a frozen core, and on our test molecules r²SCAN's 2p shifts of Al, Si, P and S were on average 6 to 7% larger than all-electron PySCF's, by up to 0.6 eV, and some metals' were off by as large a share or more. A small shift whose initial- and final-state parts nearly cancel can be off by a larger one. A member with unlike atoms of an element gives the sort that its note names. Unless the quantity names an element, that atom can be of another element from one member to the next, as the one that binds comes first. Outside metals each face has its own zero, its vacuum level, so a change of binding energy between faces includes that of their potentials, and spectra wouldn't show it as it stands. Members can differ in their site and coverage, and their own records have the known errors."], "members": [{"member": "SF6", "note": "1s of F, bonded to 3 W of the surface; its sort is unchecked against measurements", "r²SCAN": 684.64, "RPBE": 684.62, "PBEsol": 684.73}, {"member": "MoF6", "note": "1s of F, bonded to 3 W of the surface; its sort is unchecked against measurements", "r²SCAN": 684.8, "RPBE": 684.82, "PBEsol": 684.93}], "agreement": {"margin": 0.1, "all methods": {"on_each_member's_sign": {"agree": 2, "disagree": 0}, "on_each_pair's_order": {"agree": 1, "disagree": 0}}, "RPBE against r²SCAN": {"on_each_member's_sign": {"agree": 2, "disagree": 0}, "on_each_pair's_order": {"agree": 1, "disagree": 0}, "mean_difference": 0.0, "mean_absolute_difference_as_percent_of_the_mean_size": 0.0, "mean_absolute_difference_in_changes_between_members_as_percent_of_their_mean_size": 25.0}, "PBEsol against r²SCAN": {"on_each_member's_sign": {"agree": 2, "disagree": 0}, "on_each_pair's_order": {"agree": 1, "disagree": 0}, "mean_difference": 0.11, "mean_absolute_difference_as_percent_of_the_mean_size": 0.0, "mean_absolute_difference_in_changes_between_members_as_percent_of_their_mean_size": 25.0}}}, {"quantity": "shift from the substrate's own line, of a surface atom that the species has changed, in eV", "methods_and_checks": ["Plane-wave PAW DFT in VASP 6.6.1, as the difference of total energies with and without a core hole, corrected on a surface for the hole's periodic images. Each functional takes the same structure, which r²SCAN+rVV10 in our DFT code relaxed, mostly from a learned potential's proposal. Each element's binding energies are tied to one measured line, so the functionals' agreement on their size shows little, and it's their changes between members that test them. The runs have a frozen core, and on our test molecules r²SCAN's 2p shifts of Al, Si, P and S were on average 6 to 7% larger than all-electron PySCF's, by up to 0.6 eV, and some metals' were off by as large a share or more. A small shift whose initial- and final-state parts nearly cancel can be off by a larger one. A member with unlike atoms of an element gives the sort that its note names. Unless the quantity names an element, that atom can be of another element from one member to the next, as the one that binds comes first. Outside metals each face has its own zero, its vacuum level, so a change of binding energy between faces includes that of their potentials, and spectra wouldn't show it as it stands. Members can differ in their site and coverage, and their own records have the known errors."], "members": [{"member": "SF6", "note": "4f7/2 of surface W bonded to 10 W, and to F of the species; the mean of 5 at -0.04 and 2 at 0.40 in r²SCAN; its sort is unchecked against measurements", "r²SCAN": 0.09, "RPBE": 0.07, "PBEsol": 0.08}, {"member": "MoF6", "note": "4f7/2 of surface W bonded to 10 W, and to F of the species; its sort is unchecked against measurements", "r²SCAN": 0.02, "RPBE": 0.03, "PBEsol": 0.03}], "agreement": {"margin": 0.1, "all methods": {"on_each_member's_sign": {"agree": 0, "disagree": 0, "too_close_to_tell": 2}, "on_each_pair's_order": {"agree": 0, "disagree": 0, "too_close_to_tell": 1}}, "RPBE against r²SCAN": {"on_each_member's_sign": {"agree": 0, "disagree": 0, "too_close_to_tell": 2}, "on_each_pair's_order": {"agree": 0, "disagree": 0, "too_close_to_tell": 1}, "mean_difference": -0.005, "mean_absolute_difference_as_percent_of_the_mean_size": null, "mean_absolute_difference_in_changes_between_members_as_percent_of_their_mean_size": null}, "PBEsol against r²SCAN": {"on_each_member's_sign": {"agree": 0, "disagree": 0, "too_close_to_tell": 2}, "on_each_pair's_order": {"agree": 0, "disagree": 0, "too_close_to_tell": 1}, "mean_difference": 0.0, "mean_absolute_difference_as_percent_of_the_mean_size": null, "mean_absolute_difference_in_changes_between_members_as_percent_of_their_mean_size": null}}}]}